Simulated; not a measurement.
{"material": "Mo₃S₄ on 4H-SiC(000-1)", "family": "contacts to silicon carbide", "design": {"semiconductor": "4H-SiC", "face": "(000-1)", "contact": "Mo3S4"}, "name": "Mo₃S₄ on 4H-SiC(000-1)", "semiconductor": "4H-SiC", "semiconductor_face": "(000-1)", "contact": "Mo3S4", "contact_structure": "relaxed from COD 1539033", "contact_space_group": "R-3", "spin": "none, so any magnetic order is left out", "terminating_element": null, "segregated_element": null, "method": "Periodic cells of alternating semiconductor and contact, each with two interfaces and its own orientation of the contact, which takes the strain. The learned potential PET-MAD chose each cell's endings and arrangement. Our DFT code then relaxed all but the semiconductor's middle in r²SCAN (PAW, 480 eV). A barrier joins r²SCAN's Fermi level to the bulk's HSE06 band edges through the electrostatic potential in that middle, with spin–orbit coupling in the valence edge. It is the named face's, and the interface energy is the mean of that face's and the opposite one's. The interface energy is against the bulk semiconductor and the strained contact, whose strain energy is the learned potential's, at the chemical potentials given, which are in the middle of any range that is left free, and against the pure element for any added atoms. That with no reservoir has each cell at the potentials that favour it least, of those that the two crystals allow. A relaxation has settled once its forces are under 0.12 eV/Å and the next step promises under 0.03 eV, or once they are under 0.35 eV/Å and two steps have gained under 0.03 eV.", "check_against_measurements": {"summary": "This method failed its comparison with measurements on such contacts. Against 8 published barriers of cleanly laid or reacted contacts on bare 6H-SiC, it was 0.39 eV off (root mean square), and 0.18 eV too high on average. Seven more, on oxygen-covered 3C-SiC, were 0.71 eV too low. Over all 15, the difference between two contacts was 0.51 eV off, which is worse than the 0.41 eV of predicting none, and had the right sign in only 12 of 23 pairs that differ by 0.2 eV or more. Most compounds, and interface energies, are unchecked. The calculated gaps are 0.11 to 0.14 eV under the measured ones in Hara's thesis (Kyoto University). So these values are this method's, and aren't known to be a real contact's.", "properties": {}}, "notes": ["on this polar face the barrier is rough, as the potential's slope in the semiconductor's middle is followed in a straight line to the face", "every interface is clean and at 0 K; the search lets the outer 3 to 4 Å of each crystal mix, which for a reactive metal can take up most or all of the contact, as that may be only 11 Å thick", "the search is short and can miss the lowest arrangement, and the barriers have no image lowering or band bending", "the k-mesh is shifted to leave out the zone's centre, so states at a band's very edge aren't sampled; a negative barrier means that the Fermi level lies in the band, and its size is rough", "VASP supplied the band edges' small steps from the k-mesh to the true extrema, and the spin–orbit shift", "the search could add or remove outer atoms, so the element that meets the contact needn't be the one that usually ends this face"], "electron_barrier_eV": 1.59, "hole_barrier_eV": 1.55, "hse06_band_gap_eV": 3.14, "interface_energy_J_per_m2": 1.89, "interface_energy_with_no_reservoir_J_per_m2": 2.44, "values_are": "means over the cells", "cells_without_a_result": 0, "barrier_standard_error_eV": 0.25, "barrier_standard_error_is": "from these cells' scatter", "chemical_potentials_against_the_elements_eV": {"Si": -0.36, "C": -0.36, "Mo": -0.92, "S": -0.69}, "cells": [{"contact_face": "(0001)", "contact_strains_percent": [-0.2, -0.2], "area_angstrom2": 73.7, "formula": "C72Mo24S33Si82", "electron_barrier_eV": 1.33, "hole_barrier_eV": 1.8, "interface_energy_J_per_m2": 1.93, "rough_electron_barrier_at_the_opposite_face_eV": 0.92, "k_mesh": [4, 4, 1], "largest_force_eV_per_angstrom": 0.198, "relaxation_settled": true, "thickest_mixed_layer_angstrom": 0.3, "contact_atoms": 57, "contact_atoms_over_3.6_angstrom_from_the_semiconductors": 40, "structure_from_the_learned_potential": {"lattice_angstrom": [[9.227, 0.0, 0.0], [4.614, 7.991, 0.0], [1.564, -2.605, 37.083]], "species": ["S", "S", "S", "S", "Mo", "Mo", "Mo", "Mo", "Mo", "Mo", "Si", "S", "S", "S", "S", "S", "Si", "Si", "Si", "Si", "Si", "Si", "Si", "Si", "Si", "C", "C", "C", "C", "C", "C", "C", "C", "C", "Si", "Si", "Si", "Si", "Si", "Si", "Si", "Si", "Si", "C", "C", "C", "C", "C", "C", "C", "C", "C", "Si", "Si", "Si", "Si", "Si", "Si", "Si", "Si", "Si", "C", "C", "C", "C", "C", "C", "C", "C", "C", "Si", "Si", "Si", "Si", "Si", "Si", "Si", "Si", "Si", "C", "C", "C", "C", "C", "C", "C", "C", "C", "Si", "Si", "Si", "Si", "Si", "Si", "Si", "Si", "Si", "C", "C", "C", "C", "C", "C", "C", "C", "C", "Si", "Si", "Si", "Si", "Si", "Si", "Si", "Si", "Si", "C", "C", "C", "C", "C", "C", "C", "C", "C", "Si", "Si", "Si", "Si", "Si", "Si", "Si", "Si", "Si", "C", "C", "C", "C", "C", "C", "C", "C", "C", "Si", "Si", "Si", "Si", "Si", "Si", "Si", "Si", "Si", "C", "C", "C", "C", "C", "C", "C", "C", "C", "Si", "Si", "Si", "Si", "Si", "Si", "Si", "Si", "Si", "S", "S", "S", "S", "Mo", "Mo", "Mo", "Mo", "Mo", "Mo", "S", "S", "S", "S", "S", "S", "S", "S", "Mo", "Mo", "Mo", "Mo", "Mo", "Mo", "S", "S", "S", "S", "S", "S", "S", "S", "Mo", "Mo", "Mo", "Mo", "Mo", "Mo", "S", "S", "S", "S"], "cartesian_positions_angstrom": [[1.635, 2.503, -14.773], [9.188, 5.369, -14.634], [13.636, 7.652, -14.494], [4.963, 2.374, -14.443], [11.497, 6.493, -14.297], [7.053, 1.168, -14.284], [9.227, 7.929, -14.195], [10.155, 3.81, -12.953], [0.735, 1.221, -12.902], [3.152, 2.488, -12.864], [8.396, 5.865, -12.675], [6.336, 5.262, -12.552], [8.062, 2.64, -12.538], [3.085, 4.915, -12.532], [2.832, 0.181, -12.423], [10.859, 7.908, -12.435], [0.042, 0.072, -10.557], [4.532, 2.641, -10.547], [1.564, 2.66, -10.458], [6.161, 5.319, -10.408], [9.23, 5.342, -10.393], [7.689, 2.659, -10.348], [3.084, 5.302, -10.344], [6.166, 0.009, -10.276], [3.068, 0.015, -10.227], [4.623, 6.246, -9.854], [6.119, 3.531, -9.838], [9.225, 3.562, -9.789], [10.769, 6.21, -9.778], [7.711, 0.892, -9.766], [7.684, 6.208, -9.75], [4.623, 0.888, -9.744], [3.068, 3.557, -9.73], [1.542, 0.906, -9.712], [4.621, 6.232, -7.917], [6.134, 3.544, -7.911], [9.23, 3.556, -7.874], [3.075, 3.549, -7.865], [7.704, 0.892, -7.867], [1.536, 0.903, -7.847], [10.764, 6.208, -7.855], [7.69, 6.208, -7.848], [4.618, 0.901, -7.847], [4.616, 4.454, -7.279], [7.679, 4.428, -7.27], [12.308, 7.103, -7.271], [6.15, 7.107, -7.259], [6.16, 1.78, -7.257], [9.23, 7.104, -7.251], [9.226, 1.787, -7.244], [10.761, 4.44, -7.246], [3.081, 1.781, -7.233], [6.154, 1.78, -5.352], [7.685, 4.437, -5.357], [9.228, 7.104, -5.345], [9.227, 1.781, -5.345], [10.764, 4.441, -5.346], [12.307, 7.104, -5.356], [3.078, 1.779, -5.341], [4.616, 4.447, -5.364], [6.148, 7.104, -5.353], [7.69, 0.888, -4.727], [9.224, 3.555, -4.723], [10.768, 6.218, -4.726], [1.537, 0.888, -4.723], [3.078, 3.557, -4.726], [4.613, 6.218, -4.727], [4.616, 0.889, -4.723], [6.149, 3.554, -4.728], [7.688, 6.215, -4.729], [7.69, 0.888, -2.832], [9.227, 3.552, -2.832], [10.765, 6.215, -2.832], [1.538, 0.888, -2.832], [3.076, 3.552, -2.832], [4.614, 6.215, -2.832], [4.614, 0.888, -2.832], [6.152, 3.552, -2.832], [7.69, 6.215, -2.832], [0.0, 0.0, -2.209], [1.538, 2.664, -2.209], [3.076, 5.327, -2.209], [3.076, 0.0, -2.209], [4.614, 2.664, -2.209], [6.152, 5.327, -2.209], [6.152, 0.0, -2.209], [7.69, 2.664, -2.209], [9.227, 5.327, -2.209], [0.0, 0.0, -0.315], [1.538, 2.664, -0.315], [3.076, 5.327, -0.315], [3.076, 0.0, -0.315], [4.614, 2.664, -0.315], [6.152, 5.327, -0.315], [6.152, 0.0, -0.315], [7.69, 2.664, -0.315], [9.227, 5.327, -0.315], [7.69, 0.888, 0.315], [9.227, 3.552, 0.315], [10.765, 6.215, 0.315], [1.538, 0.888, 0.315], [3.076, 3.552, 0.315], [4.614, 6.215, 0.315], [4.614, 0.888, 0.315], [6.152, 3.552, 0.315], [7.69, 6.215, 0.315], [7.69, 0.888, 2.203], [9.227, 3.552, 2.203], [10.765, 6.215, 2.203], [1.538, 0.888, 2.203], [3.076, 3.552, 2.203], [4.614, 6.215, 2.203], [4.614, 0.888, 2.203], [6.152, 3.552, 2.203], [7.69, 6.215, 2.203], [6.152, 1.776, 2.826], [7.69, 4.44, 2.826], [9.227, 7.103, 2.826], [9.227, 1.776, 2.826], [10.765, 4.44, 2.826], [12.303, 7.103, 2.826], [3.076, 1.776, 2.826], [4.614, 4.44, 2.826], [6.152, 7.103, 2.826], [6.154, 1.77, 4.712], [7.679, 4.442, 4.713], [9.234, 7.1, 4.726], [9.222, 1.781, 4.7], [10.767, 4.456, 4.723], [12.315, 7.092, 4.73], [3.078, 1.781, 4.713], [4.603, 4.432, 4.726], [6.15, 7.092, 4.719], [7.697, 0.874, 5.335], [9.23, 3.565, 5.318], [10.776, 6.232, 5.402], [1.532, 0.891, 5.314], [3.055, 3.551, 5.379], [4.628, 6.194, 5.396], [4.617, 0.885, 5.345], [6.137, 3.548, 5.344], [7.689, 6.214, 5.366], [1.511, 0.883, 7.166], [9.219, 3.576, 7.183], [7.71, 0.87, 7.211], [4.61, 0.893, 7.223], [6.129, 3.527, 7.227], [7.696, 6.216, 7.259], [3.04, 3.539, 7.282], [4.651, 6.175, 7.312], [10.786, 6.258, 7.322], [7.7, 2.655, 7.723], [3.058, 0.009, 7.812], [4.578, 2.657, 7.852], [4.632, 7.963, 7.851], [9.252, 5.345, 7.869], [3.083, 5.316, 7.916], [10.701, 2.654, 7.882], [6.166, 0.063, 7.947], [6.204, 5.276, 7.954], [2.75, 0.558, 9.577], [7.721, 2.646, 9.585], [10.115, 2.307, 9.704], [6.88, 4.88, 9.727], [4.91, 7.965, 9.74], [6.152, 0.857, 9.737], [4.336, 2.366, 9.749], [9.172, 5.291, 9.771], [3.111, 5.279, 9.804], [7.831, 7.735, 11.481], [11.182, 7.835, 11.601], [5.91, 4.98, 11.635], [10.7, 2.967, 11.679], [4.051, 6.582, 11.704], [10.769, 5.423, 11.721], [3.752, 3.871, 11.745], [2.475, 1.271, 13.272], [6.855, 6.6, 13.295], [9.337, 7.837, 13.294], [0.335, 0.155, 13.398], [4.722, 2.277, 13.397], [8.96, 5.393, 13.413], [3.118, 5.331, 13.567], [7.754, 2.605, 14.952], [1.961, 2.491, 15.268], [10.571, 7.661, 15.32], [6.102, 5.624, 15.331], [1.603, 0.04, 15.558], [4.007, 1.216, 15.549], [8.429, 6.542, 15.557], [9.28, 2.498, 16.825], [6.916, 1.342, 16.845], [7.095, 3.967, 16.843], [4.97, 2.825, 17.129], [8.964, 0.079, 17.139], [9.351, 4.907, 17.135], [7.754, 7.936, 17.417], [3.144, 5.294, 18.64], [6.561, 5.14, 18.92], [10.553, 2.407, 18.918], [6.169, 0.298, 18.938], [6.24, 2.708, 19.218], [8.602, 3.871, 19.23], [8.435, 1.244, 19.222], [4.686, 5.159, 20.504], [2.27, 4.058, 20.503], [11.692, 6.655, 20.534], [9.542, 5.545, 20.825], [4.305, 2.715, 20.762], [4.795, 7.571, 20.776], [7.74, 2.6, 21.097]]}, "structure_relaxed_in_r2scan": {"lattice_angstrom": [[9.227, 0.0, 0.0], [4.614, 7.991, 0.0], [1.617, -2.622, 37.119]], "species": ["S", "S", "S", "S", "Mo", "Mo", "Mo", "Mo", "Mo", "Mo", "Si", "S", "S", "S", "S", "S", "Si", "Si", "Si", "Si", "Si", "Si", "Si", "Si", "Si", "C", "C", "C", "C", "C", "C", "C", "C", "C", "Si", "Si", "Si", "Si", "Si", "Si", "Si", "Si", "Si", "C", "C", "C", "C", "C", "C", "C", "C", "C", "Si", "Si", "Si", "Si", "Si", "Si", "Si", "Si", "Si", "C", "C", "C", "C", "C", "C", "C", "C", "C", "Si", "Si", "Si", "Si", "Si", "Si", "Si", "Si", "Si", "C", "C", "C", "C", "C", "C", "C", "C", "C", "Si", "Si", "Si", "Si", "Si", "Si", "Si", "Si", "Si", "C", "C", "C", "C", "C", "C", "C", "C", "C", "Si", "Si", "Si", "Si", "Si", "Si", "Si", "Si", "Si", "C", "C", "C", "C", "C", "C", "C", "C", "C", "Si", "Si", "Si", "Si", "Si", "Si", "Si", "Si", "Si", "C", "C", "C", "C", "C", "C", "C", "C", "C", "Si", "Si", "Si", "Si", "Si", "Si", "Si", "Si", "Si", "C", "C", "C", "C", "C", "C", "C", "C", "C", "Si", "Si", "Si", "Si", "Si", "Si", "Si", "Si", "Si", "S", "S", "S", "S", "Mo", "Mo", "Mo", "Mo", "Mo", "Mo", "S", "S", "S", "S", "S", "S", "S", "S", "Mo", "Mo", "Mo", "Mo", "Mo", "Mo", "S", "S", "S", "S", "S", "S", "S", "S", "Mo", "Mo", "Mo", "Mo", "Mo", "Mo", "S", "S", "S", "S"], "cartesian_positions_angstrom": [[1.652, 2.515, -14.736], [9.225, 5.357, -14.568], [13.635, 7.652, -14.484], [4.99, 2.438, -14.456], [11.52, 6.506, -14.305], [7.041, 1.213, -14.303], [9.257, 7.973, -14.266], [10.207, 3.795, -12.895], [0.759, 1.244, -12.872], [3.172, 2.469, -12.855], [8.331, 5.899, -12.676], [6.3, 5.243, -12.558], [8.071, 2.622, -12.561], [3.093, 4.921, -12.548], [2.866, 0.191, -12.394], [10.843, 7.925, -12.452], [0.041, 0.057, -10.554], [4.545, 2.638, -10.537], [1.567, 2.654, -10.46], [6.155, 5.314, -10.402], [9.221, 5.335, -10.405], [7.685, 2.65, -10.358], [3.09, 5.297, -10.35], [6.167, 0.007, -10.295], [3.07, 0.013, -10.217], [4.621, 6.233, -9.839], [6.129, 3.533, -9.825], [9.221, 3.551, -9.788], [10.77, 6.205, -9.788], [7.709, 0.888, -9.763], [7.682, 6.204, -9.743], [4.627, 0.877, -9.736], [3.068, 3.56, -9.723], [1.548, 0.905, -9.705], [4.62, 6.224, -7.911], [6.138, 3.537, -7.906], [9.228, 3.554, -7.876], [3.079, 3.546, -7.866], [7.7, 0.889, -7.876], [1.54, 0.899, -7.847], [10.763, 6.205, -7.864], [7.686, 6.206, -7.846], [4.621, 0.896, -7.85], [4.62, 4.447, -7.266], [7.68, 4.428, -7.259], [12.307, 7.1, -7.264], [6.149, 7.104, -7.247], [6.16, 1.775, -7.243], [9.229, 7.1, -7.242], [9.226, 1.781, -7.246], [10.763, 4.438, -7.247], [3.085, 1.777, -7.226], [6.154, 1.779, -5.349], [7.687, 4.434, -5.357], [9.228, 7.099, -5.346], [9.228, 1.78, -5.351], [10.763, 4.437, -5.352], [12.307, 7.1, -5.357], [3.079, 1.779, -5.342], [4.617, 4.441, -5.364], [6.148, 7.102, -5.35], [7.692, 0.886, -4.726], [9.226, 3.552, -4.72], [10.768, 6.212, -4.724], [1.538, 0.888, -4.722], [3.077, 3.556, -4.722], [4.614, 6.212, -4.724], [4.616, 0.885, -4.721], [6.151, 3.554, -4.723], [7.687, 6.211, -4.725], [7.69, 0.888, -2.832], [9.227, 3.552, -2.832], [10.765, 6.215, -2.832], [1.538, 0.888, -2.832], [3.076, 3.552, -2.832], [4.614, 6.215, -2.832], [4.614, 0.888, -2.832], [6.152, 3.552, -2.832], [7.69, 6.215, -2.832], [0.0, 0.0, -2.209], [1.538, 2.664, -2.209], [3.076, 5.327, -2.209], [3.076, 0.0, -2.209], [4.614, 2.664, -2.209], [6.152, 5.327, -2.209], [6.152, 0.0, -2.209], [7.69, 2.664, -2.209], [9.227, 5.327, -2.209], [0.0, 0.0, -0.315], [1.538, 2.664, -0.315], [3.076, 5.327, -0.315], [3.076, 0.0, -0.315], [4.614, 2.664, -0.315], [6.152, 5.327, -0.315], [6.152, 0.0, -0.315], [7.69, 2.664, -0.315], [9.227, 5.327, -0.315], [7.69, 0.888, 0.315], [9.227, 3.552, 0.315], [10.765, 6.215, 0.315], [1.538, 0.888, 0.315], [3.076, 3.552, 0.315], [4.614, 6.215, 0.315], [4.614, 0.888, 0.315], [6.152, 3.552, 0.315], [7.69, 6.215, 0.315], [7.69, 0.888, 2.203], [9.227, 3.552, 2.203], [10.765, 6.215, 2.203], [1.538, 0.888, 2.203], [3.076, 3.552, 2.203], [4.614, 6.215, 2.203], [4.614, 0.888, 2.203], [6.152, 3.552, 2.203], [7.69, 6.215, 2.203], [6.152, 1.776, 2.826], [7.69, 4.44, 2.826], [9.227, 7.103, 2.826], [9.227, 1.776, 2.826], [10.765, 4.44, 2.826], [12.303, 7.103, 2.826], [3.076, 1.776, 2.826], [4.614, 4.44, 2.826], [6.152, 7.103, 2.826], [6.152, 1.77, 4.718], [7.678, 4.445, 4.717], [9.234, 7.098, 4.733], [9.22, 1.78, 4.703], [10.764, 4.455, 4.721], [12.312, 7.088, 4.735], [3.074, 1.785, 4.718], [4.604, 4.437, 4.732], [6.154, 7.093, 4.73], [7.694, 0.87, 5.331], [9.224, 3.563, 5.304], [10.775, 6.224, 5.394], [1.53, 0.891, 5.312], [3.057, 3.559, 5.37], [4.629, 6.201, 5.404], [4.612, 0.886, 5.341], [6.137, 3.55, 5.344], [7.691, 6.213, 5.375], [1.506, 0.884, 7.172], [9.211, 3.579, 7.16], [7.703, 0.865, 7.209], [4.595, 0.896, 7.224], [6.121, 3.526, 7.233], [7.701, 6.217, 7.286], [3.044, 3.557, 7.278], [4.652, 6.19, 7.346], [10.777, 6.239, 7.32], [7.692, 2.647, 7.717], [3.049, 0.014, 7.842], [4.572, 2.658, 7.861], [4.626, 7.99, 7.872], [9.249, 5.328, 7.86], [3.084, 5.329, 7.936], [10.703, 2.66, 7.826], [6.15, 0.044, 7.922], [6.209, 5.269, 7.975], [2.746, 0.634, 9.598], [7.653, 2.556, 9.587], [10.09, 2.576, 9.645], [6.885, 4.771, 9.73], [4.89, 8.164, 9.776], [6.101, 0.799, 9.692], [4.336, 2.375, 9.775], [9.245, 5.022, 9.768], [3.137, 5.32, 9.823], [7.873, 7.666, 11.427], [11.175, 7.797, 11.556], [5.903, 5.038, 11.619], [10.744, 2.942, 11.724], [4.103, 6.628, 11.703], [10.832, 5.432, 11.793], [3.737, 3.884, 11.763], [2.517, 1.274, 13.235], [6.91, 6.569, 13.274], [9.375, 7.819, 13.263], [0.4, 0.154, 13.41], [4.785, 2.257, 13.392], [9.008, 5.376, 13.456], [3.222, 5.386, 13.621], [7.803, 2.596, 14.978], [2.004, 2.48, 15.252], [10.587, 7.695, 15.316], [6.173, 5.639, 15.347], [1.629, 0.062, 15.545], [4.071, 1.246, 15.537], [8.472, 6.537, 15.558], [9.348, 2.494, 16.823], [6.945, 1.313, 16.84], [7.124, 3.981, 16.843], [5.023, 2.804, 17.147], [9.009, 0.082, 17.151], [9.384, 4.902, 17.132], [7.796, 7.961, 17.387], [3.194, 5.263, 18.713], [6.602, 5.147, 18.929], [10.605, 2.404, 18.913], [6.225, 0.296, 18.957], [6.286, 2.718, 19.218], [8.663, 3.886, 19.228], [8.481, 1.241, 19.226], [4.743, 5.157, 20.565], [2.32, 3.983, 20.533], [11.733, 6.649, 20.568], [9.618, 5.506, 20.804], [4.382, 2.713, 20.772], [4.807, 7.567, 20.765], [7.799, 2.611, 21.085]]}}, {"contact_face": "(02-21)", "contact_strains_percent": [2.8, -0.2], "area_angstrom2": 73.7, "formula": "C72Mo17S27Si80", "electron_barrier_eV": 1.84, "hole_barrier_eV": 1.3, "interface_energy_J_per_m2": 1.84, "rough_electron_barrier_at_the_opposite_face_eV": 1.1, "k_mesh": [4, 4, 1], "largest_force_eV_per_angstrom": 0.109, "relaxation_settled": true, "thickest_mixed_layer_angstrom": 0.0, "contact_atoms": 44, "contact_atoms_over_3.6_angstrom_from_the_semiconductors": 27, "structure_from_the_learned_potential": {"lattice_angstrom": [[9.227, 0.0, 0.0], [4.614, 7.991, 0.0], [2.91, -0.574, 34.195]], "species": ["S", "S", "Mo", "Mo", "S", "Mo", "Mo", "S", "S", "S", "S", "S", "S", "Si", "Si", "Si", "Si", "Si", "Si", "Si", "Si", "Si", "C", "C", "C", "C", "C", "C", "C", "C", "C", "Si", "Si", "Si", "Si", "Si", "Si", "Si", "Si", "Si", "C", "C", "C", "C", "C", "C", "C", "C", "C", "Si", "Si", "Si", "Si", "Si", "Si", "Si", "Si", "Si", "C", "C", "C", "C", "C", "C", "C", "C", "C", "Si", "Si", "Si", "Si", "Si", "Si", "Si", "Si", "Si", "C", "C", "C", "C", "C", "C", "C", "C", "C", "Si", "Si", "Si", "Si", "Si", "Si", "Si", "Si", "Si", "C", "C", "C", "C", "C", "C", "C", "C", "C", "Si", "Si", "Si", "Si", "Si", "Si", "Si", "Si", "Si", "C", "C", "C", "C", "C", "C", "C", "C", "C", "Si", "Si", "Si", "Si", "Si", "Si", "Si", "Si", "Si", "C", "C", "C", "C", "C", "C", "C", "C", "C", "Si", "Si", "Si", "Si", "Si", "Si", "Si", "Si", "Si", "C", "C", "C", "C", "C", "C", "C", "C", "C", "Si", "Si", "Si", "Si", "Si", "Si", "Si", "Si", "S", "S", "S", "Mo", "Mo", "S", "Mo", "S", "S", "Mo", "S", "Mo", "S", "Mo", "S", "S", "Mo", "S", "S", "Mo", "Mo", "S", "S", "Mo", "Mo", "S", "S", "Mo", "S", "S", "Mo"], "cartesian_positions_angstrom": [[4.007, 0.428, -14.945], [7.332, 0.166, -14.808], [9.071, 4.019, -14.28], [10.091, 6.728, -14.029], [5.717, 6.759, -13.812], [6.715, 4.757, -13.023], [7.727, 7.652, -12.886], [12.037, 5.803, -12.628], [7.802, 2.564, -12.585], [4.703, 3.521, -12.463], [1.888, 1.948, -12.492], [8.835, 5.535, -12.408], [5.426, 0.489, -12.396], [12.226, 5.374, -10.53], [6.238, 5.284, -10.522], [7.733, 2.678, -10.433], [1.616, 2.56, -10.45], [4.648, 2.786, -10.426], [6.044, 0.043, -10.38], [7.691, 7.959, -10.362], [9.216, 5.324, -10.245], [4.626, 7.969, -10.178], [4.619, 6.17, -9.889], [7.674, 0.876, -9.848], [9.293, 3.508, -9.827], [3.056, 3.596, -9.828], [10.74, 6.256, -9.773], [6.216, 3.545, -9.753], [4.568, 0.979, -9.733], [7.692, 6.192, -9.676], [1.537, 0.85, -9.688], [3.066, 3.571, -7.915], [4.623, 6.191, -7.904], [6.179, 3.55, -7.881], [9.246, 3.538, -7.884], [10.755, 6.235, -7.869], [7.679, 0.89, -7.872], [4.594, 0.924, -7.861], [7.69, 6.211, -7.827], [1.539, 0.878, -7.813], [12.314, 7.099, -7.282], [4.619, 4.43, -7.282], [10.765, 4.452, -7.269], [9.218, 1.771, -7.254], [6.154, 1.777, -7.252], [7.712, 4.426, -7.244], [9.225, 7.128, -7.244], [3.061, 1.805, -7.242], [6.139, 7.087, -7.237], [6.153, 1.778, -5.35], [7.697, 4.434, -5.348], [9.227, 7.114, -5.348], [9.222, 1.778, -5.345], [10.767, 4.444, -5.358], [12.308, 7.101, -5.359], [3.073, 1.788, -5.346], [4.615, 4.439, -5.363], [6.146, 7.096, -5.341], [7.688, 0.884, -4.726], [9.234, 3.552, -4.723], [10.766, 6.22, -4.73], [1.536, 0.888, -4.725], [3.076, 3.56, -4.726], [4.61, 6.211, -4.724], [4.612, 0.896, -4.722], [6.152, 3.553, -4.728], [7.691, 6.214, -4.724], [7.69, 0.888, -2.832], [9.227, 3.552, -2.832], [10.765, 6.215, -2.832], [1.538, 0.888, -2.832], [3.076, 3.552, -2.832], [4.614, 6.215, -2.832], [4.614, 0.888, -2.832], [6.152, 3.552, -2.832], [7.69, 6.215, -2.832], [0.0, 0.0, -2.209], [1.538, 2.664, -2.209], [3.076, 5.327, -2.209], [3.076, 0.0, -2.209], [4.614, 2.664, -2.209], [6.152, 5.327, -2.209], [6.152, 0.0, -2.209], [7.69, 2.664, -2.209], [9.227, 5.327, -2.209], [0.0, 0.0, -0.315], [1.538, 2.664, -0.315], [3.076, 5.327, -0.315], [3.076, 0.0, -0.315], [4.614, 2.664, -0.315], [6.152, 5.327, -0.315], [6.152, 0.0, -0.315], [7.69, 2.664, -0.315], [9.227, 5.327, -0.315], [7.69, 0.888, 0.315], [9.227, 3.552, 0.315], [10.765, 6.215, 0.315], [1.538, 0.888, 0.315], [3.076, 3.552, 0.315], [4.614, 6.215, 0.315], [4.614, 0.888, 0.315], [6.152, 3.552, 0.315], [7.69, 6.215, 0.315], [7.69, 0.888, 2.203], [9.227, 3.552, 2.203], [10.765, 6.215, 2.203], [1.538, 0.888, 2.203], [3.076, 3.552, 2.203], [4.614, 6.215, 2.203], [4.614, 0.888, 2.203], [6.152, 3.552, 2.203], [7.69, 6.215, 2.203], [6.152, 1.776, 2.826], [7.69, 4.44, 2.826], [9.227, 7.103, 2.826], [9.227, 1.776, 2.826], [10.765, 4.44, 2.826], [12.303, 7.103, 2.826], [3.076, 1.776, 2.826], [4.614, 4.44, 2.826], [6.152, 7.103, 2.826], [6.141, 1.769, 4.739], [7.684, 4.436, 4.726], [9.219, 7.118, 4.726], [9.222, 1.769, 4.722], [10.761, 4.437, 4.708], [12.311, 7.104, 4.724], [3.086, 1.767, 4.724], [4.623, 4.444, 4.727], [6.157, 7.105, 4.706], [7.678, 0.883, 5.381], [9.225, 3.544, 5.356], [10.765, 6.218, 5.325], [1.533, 0.885, 5.314], [3.078, 3.558, 5.327], [4.63, 6.222, 5.37], [4.621, 0.893, 5.401], [6.15, 3.54, 5.383], [7.682, 6.21, 5.325], [10.758, 6.213, 7.19], [3.074, 3.563, 7.197], [1.576, 0.85, 7.195], [7.665, 6.26, 7.216], [9.236, 3.54, 7.242], [4.649, 6.231, 7.275], [7.671, 0.864, 7.282], [6.13, 3.534, 7.292], [4.556, 0.864, 7.365], [9.216, 5.332, 7.789], [12.316, 5.359, 7.809], [1.558, 2.641, 7.801], [7.66, 7.977, 7.833], [9.23, 0.036, 7.869], [6.174, 5.297, 7.891], [7.709, 2.65, 7.911], [4.563, 2.692, 7.927], [10.756, 7.94, 7.95], [8.938, 5.707, 9.597], [1.859, 2.161, 9.599], [3.155, 5.374, 9.706], [9.348, 0.446, 9.721], [6.542, 5.104, 9.78], [4.104, 3.062, 9.779], [10.768, 7.332, 9.79], [7.804, 2.62, 9.811], [9.668, 3.739, 10.575], [4.948, 6.456, 10.635], [5.026, 0.864, 11.005], [6.006, 3.093, 11.446], [7.468, 0.875, 11.714], [7.123, 5.146, 12.304], [8.446, 3.215, 12.669], [4.04, 3.255, 12.896], [9.627, 1.106, 12.904], [5.292, 1.194, 13.422], [11.45, 7.297, 13.471], [6.156, 3.753, 14.0], [8.087, 7.55, 14.081], [7.666, 1.389, 14.437], [5.217, 5.811, 14.924], [8.448, 3.694, 14.99], [1.369, 0.143, 15.138], [5.655, 2.064, 15.684], [2.152, 2.401, 15.656], [7.516, 5.922, 15.862], [3.69, 0.652, 16.275], [8.582, 0.419, 16.55], [9.645, 6.577, 16.849], [5.328, 6.459, 17.244], [1.446, 1.123, 17.576], [6.891, 4.712, 17.863], [3.511, 4.868, 18.109], [7.671, 6.974, 18.292], [9.876, 3.302, 18.846], [3.671, 1.398, 18.627], [10.606, 5.643, 18.958]]}, "structure_relaxed_in_r2scan": {"lattice_angstrom": [[9.227, 0.0, 0.0], [4.614, 7.991, 0.0], [2.83, -0.581, 34.272]], "species": ["S", "S", "Mo", "Mo", "S", "Mo", "Mo", "S", "S", "S", "S", "S", "S", "Si", "Si", "Si", "Si", "Si", "Si", "Si", "Si", "Si", "C", "C", "C", "C", "C", "C", "C", "C", "C", "Si", "Si", "Si", "Si", "Si", "Si", "Si", "Si", "Si", "C", "C", "C", "C", "C", "C", "C", "C", "C", "Si", "Si", "Si", "Si", "Si", "Si", "Si", "Si", "Si", "C", "C", "C", "C", "C", "C", "C", "C", "C", "Si", "Si", "Si", "Si", "Si", "Si", "Si", "Si", "Si", "C", "C", "C", "C", "C", "C", "C", "C", "C", "Si", "Si", "Si", "Si", "Si", "Si", "Si", "Si", "Si", "C", "C", "C", "C", "C", "C", "C", "C", "C", "Si", "Si", "Si", "Si", "Si", "Si", "Si", "Si", "Si", "C", "C", "C", "C", "C", "C", "C", "C", "C", "Si", "Si", "Si", "Si", "Si", "Si", "Si", "Si", "Si", "C", "C", "C", "C", "C", "C", "C", "C", "C", "Si", "Si", "Si", "Si", "Si", "Si", "Si", "Si", "Si", "C", "C", "C", "C", "C", "C", "C", "C", "C", "Si", "Si", "Si", "Si", "Si", "Si", "Si", "Si", "S", "S", "S", "Mo", "Mo", "S", "Mo", "S", "S", "Mo", "S", "Mo", "S", "Mo", "S", "S", "Mo", "S", "S", "Mo", "Mo", "S", "S", "Mo", "Mo", "S", "S", "Mo", "S", "S", "Mo"], "cartesian_positions_angstrom": [[3.96, 0.409, -14.997], [7.239, 0.19, -14.903], [9.041, 4.038, -14.305], [10.075, 6.71, -14.09], [5.696, 6.823, -13.866], [6.703, 4.803, -13.077], [7.739, 7.611, -12.915], [11.918, 5.604, -12.635], [7.755, 2.603, -12.615], [4.656, 3.529, -12.498], [1.786, 1.911, -12.46], [8.79, 5.514, -12.411], [5.454, 0.447, -12.408], [12.222, 5.357, -10.521], [6.239, 5.286, -10.543], [7.721, 2.68, -10.454], [1.597, 2.558, -10.434], [4.633, 2.777, -10.43], [6.048, 0.04, -10.382], [7.689, 7.939, -10.386], [9.21, 5.32, -10.251], [4.632, 7.978, -10.168], [4.616, 6.181, -9.909], [7.678, 0.879, -9.85], [9.275, 3.51, -9.816], [3.052, 3.588, -9.813], [10.738, 6.254, -9.776], [6.2, 3.542, -9.762], [4.565, 0.971, -9.74], [7.692, 6.185, -9.672], [1.541, 0.841, -9.674], [3.062, 3.569, -7.913], [4.624, 6.196, -7.914], [6.175, 3.55, -7.892], [9.244, 3.537, -7.884], [10.753, 6.233, -7.874], [7.678, 0.888, -7.875], [4.591, 0.92, -7.871], [7.687, 6.206, -7.835], [1.547, 0.873, -7.811], [12.313, 7.097, -7.28], [4.617, 4.433, -7.282], [10.764, 4.453, -7.259], [9.22, 1.767, -7.251], [6.151, 1.777, -7.254], [7.708, 4.424, -7.239], [9.223, 7.125, -7.24], [3.067, 1.804, -7.234], [6.14, 7.084, -7.229], [6.155, 1.776, -5.356], [7.696, 4.431, -5.351], [9.228, 7.112, -5.349], [9.221, 1.775, -5.35], [10.764, 4.444, -5.356], [12.306, 7.101, -5.364], [3.072, 1.786, -5.345], [4.615, 4.441, -5.366], [6.144, 7.094, -5.341], [7.687, 0.883, -4.725], [9.232, 3.547, -4.721], [10.767, 6.22, -4.729], [1.534, 0.887, -4.723], [3.076, 3.559, -4.727], [4.607, 6.211, -4.725], [4.613, 0.896, -4.722], [6.15, 3.551, -4.728], [7.69, 6.213, -4.724], [7.69, 0.888, -2.832], [9.227, 3.552, -2.832], [10.765, 6.215, -2.832], [1.538, 0.888, -2.832], [3.076, 3.552, -2.832], [4.614, 6.215, -2.832], [4.614, 0.888, -2.832], [6.152, 3.552, -2.832], [7.69, 6.215, -2.832], [0.0, 0.0, -2.209], [1.538, 2.664, -2.209], [3.076, 5.327, -2.209], [3.076, 0.0, -2.209], [4.614, 2.664, -2.209], [6.152, 5.327, -2.209], [6.152, 0.0, -2.209], [7.69, 2.664, -2.209], [9.227, 5.327, -2.209], [0.0, 0.0, -0.315], [1.538, 2.664, -0.315], [3.076, 5.327, -0.315], [3.076, 0.0, -0.315], [4.614, 2.664, -0.315], [6.152, 5.327, -0.315], [6.152, 0.0, -0.315], [7.69, 2.664, -0.315], [9.227, 5.327, -0.315], [7.69, 0.888, 0.315], [9.227, 3.552, 0.315], [10.765, 6.215, 0.315], [1.538, 0.888, 0.315], [3.076, 3.552, 0.315], [4.614, 6.215, 0.315], [4.614, 0.888, 0.315], [6.152, 3.552, 0.315], [7.69, 6.215, 0.315], [7.69, 0.888, 2.203], [9.227, 3.552, 2.203], [10.765, 6.215, 2.203], [1.538, 0.888, 2.203], [3.076, 3.552, 2.203], [4.614, 6.215, 2.203], [4.614, 0.888, 2.203], [6.152, 3.552, 2.203], [7.69, 6.215, 2.203], [6.152, 1.776, 2.826], [7.69, 4.44, 2.826], [9.227, 7.103, 2.826], [9.227, 1.776, 2.826], [10.765, 4.44, 2.826], [12.303, 7.103, 2.826], [3.076, 1.776, 2.826], [4.614, 4.44, 2.826], [6.152, 7.103, 2.826], [6.143, 1.77, 4.74], [7.685, 4.433, 4.73], [9.217, 7.12, 4.727], [9.219, 1.771, 4.724], [10.758, 4.438, 4.712], [12.307, 7.102, 4.726], [3.085, 1.768, 4.725], [4.622, 4.446, 4.73], [6.158, 7.105, 4.707], [7.677, 0.88, 5.379], [9.225, 3.544, 5.356], [10.759, 6.219, 5.323], [1.531, 0.886, 5.314], [3.076, 3.559, 5.321], [4.631, 6.227, 5.366], [4.623, 0.896, 5.403], [6.15, 3.541, 5.387], [7.682, 6.208, 5.327], [10.759, 6.218, 7.185], [3.078, 3.566, 7.187], [1.583, 0.856, 7.19], [7.666, 6.258, 7.218], [9.236, 3.537, 7.249], [4.652, 6.238, 7.272], [7.671, 0.862, 7.282], [6.141, 3.54, 7.301], [4.555, 0.876, 7.362], [9.217, 5.33, 7.782], [12.319, 5.364, 7.796], [1.563, 2.643, 7.795], [7.659, 7.977, 7.843], [9.236, 0.042, 7.869], [6.169, 5.305, 7.909], [7.716, 2.638, 7.931], [4.566, 2.705, 7.922], [10.747, 7.945, 7.945], [8.941, 5.687, 9.595], [1.875, 2.185, 9.601], [3.137, 5.403, 9.688], [9.377, 0.467, 9.704], [6.539, 5.11, 9.791], [4.104, 3.098, 9.767], [10.731, 7.318, 9.767], [7.786, 2.587, 9.838], [9.736, 3.768, 10.58], [4.914, 6.498, 10.667], [5.04, 0.825, 11.034], [5.986, 3.093, 11.392], [7.536, 0.775, 11.746], [7.13, 5.123, 12.304], [8.466, 3.197, 12.647], [4.032, 3.203, 12.924], [9.678, 1.11, 12.949], [5.34, 1.194, 13.381], [11.502, 7.3, 13.509], [6.178, 3.695, 13.962], [8.114, 7.589, 14.104], [7.683, 1.426, 14.406], [5.195, 5.778, 14.944], [8.48, 3.746, 14.942], [1.371, 0.126, 15.212], [5.641, 2.066, 15.659], [2.177, 2.41, 15.777], [7.484, 5.95, 15.852], [3.671, 0.625, 16.327], [8.546, 0.495, 16.58], [9.571, 6.581, 16.903], [5.202, 6.482, 17.246], [1.389, 1.182, 17.634], [6.768, 4.73, 17.755], [3.378, 4.85, 18.086], [7.537, 7.007, 18.309], [9.768, 3.297, 18.847], [3.627, 1.426, 18.664], [10.535, 5.608, 19.012]]}}], "notes_on_the_results": {"notes": ["the search could add or remove atoms at the chemical potentials given, as if from a reservoir, and the interface energy includes what that gained; had the two crystals been their only source, with pure elements left over, the same cells would give 2.44 J/m², or less if those elements reacted in turn"]}, "run_times": ["structure search with the learned potential PET-MAD, 2 runs (196 to 211 atoms): 878 to 1,011 s each on 16 vCPUs (AMD EPYC).", "r²SCAN relaxation in our DFT code, 2 runs (196 to 211 atoms): 294 to 470 s each on 16 vCPUs (AMD EPYC, Intel Xeon).", "r²SCAN single point in our DFT code (211 atoms): 595 s on 16 vCPUs (AMD EPYC).", "r²SCAN single point in our DFT code (196 atoms): 153 s on 16 vCPUs (Intel Xeon)."]}